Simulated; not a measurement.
{"formula": "Pd2CuIn", "space_group": "Pmmn", "property": "relaxed structure and formation energy", "method": {"name": "r²SCAN", "program": "dft", "known_error": "On alloys and other crystals with few anions or none in our tests, it missed measured formation enthalpies by 0.05 eV per atom and volumes by 1.5% on average. Its competing phases and elements may have used any of our builds. Put on one zero, their energies agreed within 0.13 meV per atom in nine of ten, but about one magnetic run in fifty ended in another state."}, "notes": ["The hull is built from a list of measured and predicted phases of these elements, in the same method. Most of those were relaxed by a learned potential and then loosely by DFT, which in a few left the potential's cell as it was.", "In our tests the cohesive energies of 22 transition metals missed by 0.4 eV per atom on average, and a compound carries its elements' errors in proportion.", "The states at the Fermi level are averaged over about 0.1 eV.", "The formation energy is relative to fcc Pd (ferromagnetic in r²SCAN, unlike the real metal; the moments lower that metal by about 10 meV per Pd atom), fcc Cu and tetragonal In."], "values": {"formation_energy_eV_per_atom": -0.426, "energy_above_hull_meV_per_atom": 16, "cohesive_energy_eV_per_atom": 4.05, "band_gap_eV": 0.0, "states_at_fermi_level_per_eV_per_atom": 0.29, "unenhanced_sommerfeld_coefficient_mJ_per_K2_per_mol_of_atoms": 0.68, "density_g_per_cm3": 10.65, "volume_Å3_per_atom": 15.24, "magnetic_order": "none", "dimensions_of_bonding": 3, "is_polar": false, "nearest_neighbours_Å": {"Pd–Cu": 2.7, "Pd–In": 2.71}, "neighbours": {"Pd": "4 Cu (1 at 2.70, 2 at 2.72 and 1 at 2.75 Å), 4 In (1 at 2.71, 2 at 2.72 and 1 at 2.74 Å) and 4 Pd (2 at 2.91 and 2 at 2.99 Å) [anticuboctahedron]", "Cu": "8 Pd (2 at 2.70, 4 at 2.72 and 2 at 2.75 Å) and 4 In (2 at 2.91 and 2 at 3.01 Å) [anticuboctahedron]", "In": "8 Pd (2 at 2.71, 4 at 2.72 and 2 at 2.74 Å) and 4 Cu (2 at 2.91 and 2 at 3.01 Å) [anticuboctahedron]"}, "lowest_mixture_of_other_formulas": [{"formula": "Pd2In", "space_group": "Pnma", "share_of_atoms": 0.75, "formation_energy_eV_per_atom": -0.566, "structure_is_from": "the Materials Project"}, {"formula": "Cu", "share_of_atoms": 0.25}], "energy_above_that_mixture_meV_per_atom": -1}, "structure": {"origin_choice": 2, "cell": {"a": 4.547, "b": 5.815, "c": 4.612}, "sites": [["Pd", "4e", 0.25, -0.0001, 0.211], ["Cu", "2a", 0.25, 0.25, 0.7182], ["In", "2b", 0.25, 0.75, 0.7082]], "relaxed_in": "r²SCAN", "before_relaxation": {"source": "a calculated one from the Alexandria database", "space_group": "Pmmn", "origin_choice": 2, "cell": {"a": 4.605, "b": 5.862, "c": 4.683}, "sites": [["Pd", "4e", 0.25, 0.0001, 0.2049], ["Cu", "2a", 0.25, 0.25, 0.7127], ["In", "2b", 0.25, 0.75, 0.7016]]}}, "notes_on_the_results": {"notes": ["DFT reaches this structure both by itself and after a learned potential has taken the relaxation's first steps. No distortion of lower symmetry was looked for, except any that an order of spins or orbitals brings, so the crystal may be unstable against one.", "The crystal lies 16 meV per atom above another structure of this formula, one from OQMD in space group I4/mmm. That structure has a formation energy of −0.442 eV per atom and 15.2 Å³ per atom, and is listed with 4 atoms in its primitive cell. On its own mesh of k-points, that structure's gap is zero in r²SCAN.", "No lower state came from starting with parallel spins."]}, "run_times": {"relaxation_and_ground_state": ["The learned potential PET-MAD, first guess at the structure, which DFT may not use (8 atoms): 9 s on 4 vCPUs (AMD EPYC).", "r²SCAN single point, 6 runs (8 atoms): from 15 s (72 k-points, spin-polarised) to 35 s (756 k-points) on 4 vCPUs (Intel Xeon), summing to 2.4 min.", "r²SCAN relaxation (8 atoms, 288 k-points, 10 steps): 26 s on 16 vCPUs (Intel Xeon).", "r²SCAN relaxation (8 atoms, 120 k-points, 4 steps): 20 s on 4 vCPUs (Intel Xeon).", "r²SCAN single point with band energies (8 atoms, 360 k-points, bands at 280 k-points): 10 s on 16 vCPUs (Intel Xeon).", "Together these used 21 vCPU-minutes."]}}